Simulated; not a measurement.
{"formula": "KAu4In2", "space_group": "I4/mcm", "property": "Seebeck coefficient against doping and temperature", "of": {"carriers": "holes"}, "method": {"name": "Boltzmann equation at a constant relaxation time, on r²SCAN's bands with spin–orbit coupling", "program": "The DFT code and BoltzTraP2 26.3.1", "known_error": "In our tests on six undoped semimetals at 300 K, it had the wrong sign in four, and missed the measured coefficients by 9 to 177 μV/K. In later tests with the DFT code on ScAs and WSi₂, whose bands overlap by over 1 eV, it had the right signs, and missed their small coefficients by up to 7 μV/K. Our only test on a doped crystal whose bands overlap by over 0.1 eV in r²SCAN was Cu₃SbSe₄, which is really a semiconductor, and there it missed measured coefficients by up to 340 μV/K."}, "notes": ["Each mass is that of one parabolic band with as many holes and the same conductivity or Seebeck coefficient. Those are of the holes alone, and count the undoped crystal's own among them.", "The values without an axis are for grains of all orientations side by side.", "While one sign of carrier conducts, the coefficient depends on how the relaxation time changes with energy, and not on its length. The second set of values has scattering in proportion to the density of states, which in doped crystals missed measurements by more, nearly always falling short, and sometimes had the wrong sign. Among undoped semimetals it had the measured sign in CoSi, NbP, NbAs, TaAs and ScAs, but on r²SCAN's bands not in Fe₂VAl.", "Doping only moves the Fermi level in the static crystal's bands, which is crude at 10²¹ per cm³. Phonon drag and polarons are left out, and whether the crystal can be so doped or so heated isn't calculated."], "caution": "Some of these results are doubtful; see the notes after them.", "structure": {"cell": {"a": 8.735, "c": 8.426}, "sites": [["K", "4a", 0, 0, 0.25], ["Au", "16l", 0.1512, 0.6512, 0.1651], ["In", "8h", 0.3553, 0.8553, 0]], "relaxed_in": "r²SCAN", "starting_structure": "a measured one from the Crystallography Open Database"}, "values": {"seebeck_coefficient_microvolt_per_K": null}, "ground_state": {"method": "r²SCAN", "program": "dft", "energy_above_hull_meV_per_atom": 0, "magnetic_order": "none"}, "notes_on_the_results": {"notes": ["The interpolation misses further points by about 41 meV and puts a band edge 50 meV beyond every calculated level, which is more than our check allows. So the figures are only a guide, and aren't counted as this crystal's values.", "The undoped crystal's own electrons and holes change the coefficient by 10 μV/K or more up to 10²¹ per cm³ at 300 K, up to 10²¹ at 600 K and up to 10²¹ at 900 K, and the second set's often at heavier doping and lower temperature too. Those values, of which some even have their sign reversed, hang on the overlap, and on giving electrons and holes the same relaxation time. r²SCAN can close a real gap.", "The bands have an overlap of 1.19 eV, against an overlap of 1.26 eV without spin–orbit coupling. A narrow gap or an overlap can change much with the method, and these results with it.", "Within 0.3 eV of their top, the valence bands have maxima at a point near k = (0.2, 0.18, 0.75) (8 valleys) and at a point near k = (0.68, 0.05, 0) (4 valleys, 0.27 eV lower). Here k is in the reciprocal axes of the conventional cell. Valleys with a barrier of under 15 meV between them count as one.", "BoltzTraP2 interpolated the bands from 623 k-points that symmetry leaves distinct, and misses further points in and around the overlap by about 41 meV.", "If the real crystal has a gap, even HSE06 may leave it too narrow or closed, since the structure was relaxed without one, which can move the bonds that set it.", "The undoped values hang on the overlap, and the coefficient above all on the assumption that electrons and holes have the same relaxation time.", "No doping that was calculated gives the coefficient the carriers' own sign, so they have no power factor."]}, "run_times": {"this_property": ["r²SCAN+SOC single point with band energies, 6 runs (14 atoms, 192 k-points): from 48 s (bands at 18 k-points) to 1.9 min (bands at 108 k-points) on 16 vCPUs (Intel Xeon), summing to 9.8 min.", "BoltzTraP2, band interpolation and Boltzmann transport (14 atoms, 12 bands, 623 irreducible k-points): 14 s on 4 vCPUs (Intel Xeon).", "BoltzTraP2, band interpolation and search for valleys (14 atoms, 12 bands, 623 irreducible k-points): 9 s on 4 vCPUs (Intel Xeon).", "Together these used 2.6 vCPU-hours."]}}